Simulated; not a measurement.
{"formula": "AgC2N3", "space_group": "P3_121", "property": "piezoelectric response", "method": {"name": "r²SCAN+rVV10, from the Berry phases and stresses of strained cells, the Born charges and the vibrations at Γ, at 0 K, with the response to a field in r²SCAN", "program": "dft", "known_error": "In our tests of r²SCAN on three crystals like wurtzite, d₃₃ was 2 to 20% from the measured one, and a soft crystal's coefficients, or those whose electrons' and atoms' parts largely cancel, can be much further off."}, "notes": ["The coefficients are the independent ones of one domain, in Voigt's notation, with x along a and y in the plane of a and b. e is for a held strain, and d for a free crystal.", "The remaining notes are on the crystal's structure and ground state.", "The gap in r²SCAN+rVV10 is typically 20 to 30% too narrow, by our tests."], "caution": "Some of these results are doubtful; see the notes after them.", "values": {"largest_longitudinal_e_C_per_m2": 0.03, "largest_longitudinal_d_pC_per_N": null, "largest_shear_d_pC_per_N": null, "size_of_hydrostatic_d_pC_per_N": 0.0, "largest_longitudinal_g_mV_m_per_N": null, "largest_thickness_coupling_k2_percent": 0.0, "largest_shear_thickness_coupling_k2_percent": 0.4, "largest_clamped_film_e31f_C_per_m2": 0.05, "largest_harvesting_figure_GPa": 0.1, "e_C_per_m2": {"e11": -0.03, "e14": -0.02}, "d_pC_per_N": null, "elastic_constants_GPa": {"C11": 29.0, "C12": 13.6, "C13": 18.8, "C33": 48.6, "C44": 3.2, "C14": -3.7}}, "structure": {"cell": {"a": 3.415, "c": 23.801}, "sites": [["Ag", "3a", 0.3314, 0, "1/3"], ["C", "6c", 0.0746, 0.4921, 0.214], ["N", "3b", 0.2867, 0, "5/6"], ["N", "6c", 0.1433, 0.6336, 0.2598]], "relaxed_in": "r²SCAN+rVV10", "starting_structure": "a calculated one from the Materials Project"}, "ground_state": {"method": "r²SCAN+rVV10", "program": "dft", "energy_above_hull_meV_per_atom": 411, "magnetic_order": "none"}, "notes_on_the_results": {"notes": ["Strain coefficients, for a free crystal, as calculated but too unsure to count: d₁₁ = −6.9 and d₁₄ = −21.6 pC/N.", "The longitudinal e is largest in size along a, at −0.03 C/m². Of that, 0.00 comes from the electrons with the atoms held, and −0.03 from the atoms' shifts.", "A plate's most nearly longitudinal thickness vibration has a coupling k² of under 0.1%, however the plate is cut. A shear thickness vibration's k² is up to 0.4%, with the normal along (x, y, z) = (0.00, 0.75, 0.66).", "In a film that its substrate holds in the plane, the transverse coefficient e₃₁,f, which is the charge on its faces for a stretch in the plane, is up to 0.05 C/m² in size, with the film's normal along (x, y, z) = (0.28, 0.89, 0.35). The harvesting figure e₃₁,f²/ε is up to 0.1 GPa, with the normal along (x, y, z) = (0.36, 0.91, 0.19), where the film's relative permittivity is 6.1.", "The strain coefficients d are too unsure to count one by one, since together they would change by more than a quarter with C₁₁, C₂₂, … C₆₆ each 1 GPa stiffer and the vibrations stiffer by their likely error. Most of that change comes from the elastic constants. So stiffened, the largest longitudinal d would be 1.3 pC/N, a plate's largest voltage coefficient g would be 26.4 mV m/N and the largest shear coefficient would be 2.8 pC/N. The crystal isn't polar, so an equal pressure on all sides gives no polarisation.", "No total e here reaches 0.1 C/m², and two programs' values can differ by 0.02 C/m², so e and the figures that follow from it are rough.", "Those oversensitive figures came out as follows: the largest longitudinal d 6.9 pC/N, a plate's largest g 131.7 mV m/N and the largest shear coefficient 23.6 pC/N.", "The lowest vibration at Γ, at 14 cm⁻¹, is too near zero to tell whether the crystal would distort."]}, "run_times": {"this_property": ["r²SCAN+rVV10 finite-difference Γ-point phonons with their ground state (18 atoms, 49 k-points): 4.8 min on 16 vCPUs (AMD EPYC).", "r²SCAN DFPT permittivity and Born charges with their ground state (18 atoms, 49 k-points, 144-point k-mesh for the field's response in a reduced basis): 58 s on 16 vCPUs (AMD EPYC).", "r²SCAN+rVV10 single point with Berry-phase polarisation (18 atoms, 128 k-points): 92 s on 4 vCPUs (Intel Xeon).", "r²SCAN+rVV10 single point with Berry-phase polarisation, 4 runs (18 atoms, 128 k-points): 22 to 58 s each on 16 vCPUs, summing to 2.9 min.", "Together these used 2.4 vCPU-hours."]}}